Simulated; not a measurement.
{"formula": "As2Se3", "space_group": "C2/m", "property": "a dopant's or impurity's charge states, levels and formation energy", "of": {"defect": "Al on As's site", "site": ["As", "4i", 0.2954, 0, 0.8623]}, "series": ["Guests on As's site in As2Se3 (C2/m)", "Al on As's site in different crystals"], "results": {"r²SCAN+rVV10": {"method": {"name": "r²SCAN+rVV10 supercell at one k-point, searched from several starting structures in PBEsol, corrected for its size, and set against HSE06's band edges, with the energies of the states that are stable or nearly so from a larger supercell of 100 atoms at four k-points", "program": "VASP 6.6.1 for the supercells and the alignment of the band edges, and our DFT code for the host's permittivities, gap in HSE06 and competing phases, with our own scripts for the search, the relaxations and the size correction", "known_error": "As it's run here, against 16 measured levels of s and p elements on a site (12 in Si or Ge), this method was 0.09 eV off on average, or 7% of the gap (34% at worst), where guessing mid-gap is 31% off. That passed our mark. It gave no value for 2 more. For impurities of all sorts it missed our pass mark in Ge, since it lacked over a fifth of the levels and it often mistook the change from one guest to another: 29 levels were 24% of the gap off on average, and mostly too high. The tests of the method as it's run here weren't blind: the calculation, and our rules for which values count, were refined after results on those cases had been seen, though nothing was fitted to them. Formation energies were checked only for 8 interstitial 3d metals in Si, and were 0.43 eV (16%) from measured ones on average, and mostly too low.", "formation_energies": "They are VASP's, all lowered by 0.01 eV, which is our DFT code's difference from it on single points at a charge of 0, each with its own elements. That is because VASP's PAW files here are lighter."}, "values": {"host_band_gap_in_HSE06_eV": 1.06, "stable_charges": [0], "further_charges_may_be_stable": true, "transition_levels": [], "formation_energy_with_fermi_level_at_valence_band_top_eV": {"0": -0.05}, "formation_energy_with_fermi_level_in_mid_gap_eV": -0.05, "growth_for_these_energies": {"favours_the_defect": "most", "chemical_potentials_from_elements_at_0_K_eV": {"Al": -2.17, "As": 0.0}, "in_equilibrium_with": ["solid Al₂Se₃ from the Materials Project"]}}, "bader_charges": {"method": "Bader's partition of r²SCAN+rVV10's density in our DFT code, on VASP's structures and spins, in units of e. They are usually much smaller than formal charges.", "by_the_cell's_charge": {"0": {"guest": 2.25, "atom_that_it_replaces": 0.66, "nearest_neighbours": [{"element": "Se", "count": 6, "mean_charge": -0.67, "in_the_perfect_crystal": -0.4}]}, "−2": {"guest": 2.25, "atom_that_it_replaces": 0.66, "nearest_neighbours": [{"element": "Se", "count": 6, "mean_charge": -0.72, "in_the_perfect_crystal": -0.4}]}}}, "second_code": {"method": "Our DFT code repeated the stable states in r²SCAN+rVV10 as single points on VASP's structures and spins, with its own PAW files and its own energies of the elements. It then searched each for a lower electronic state, with the spin free and the atoms held. The structures, the band edges, any change in a larger supercell and any hydrogen-like estimate are taken from the first calculation, so those aren't checked.", "formation_energy_from_the_elements_in_mid_gap": {"VASP_eV": -2.21, "dft_eV": -2.23, "difference_as_percent": -0.5}, "search_by_charge": {"0": "It found no state more than 0.05 eV lower.", "−2": "It found no state more than 0.05 eV lower."}}}, "HSE06": {"method": {"name": "HSE06 supercell at one k-point, with the atoms relaxed from where r²SCAN+rVV10 left them after a search in PBEsol, and corrected for its size, with r²SCAN+rVV10's changes of energy in a larger supercell of 100 atoms at four k-points", "program": "Our DFT code, after the semilocal runs in VASP 6.6.1, with our own scripts for the search, the relaxations and the size correction", "known_error": "As it's run here, against 18 measured levels of s and p elements on a site (13 in Si or Ge), this method was 0.08 eV off on average, or 9% of the gap (36% at worst), and mostly too high, where guessing mid-gap is 32% off. That passed our mark. For impurities of all sorts it missed our pass mark in Ge, since it lacked over a fifth of the levels and it often mistook the change from one guest to another: 30 levels were 24% of the gap off on average, and mostly too high. The tests of the method as it's run here weren't blind: the calculation, and our rules for which values count, were refined after results on those cases had been seen, though nothing was fitted to them."}, "values": {"host_band_gap_eV": 1.02, "stable_charges": null, "transition_levels": [{"charges": "0/-2", "above_valence_band_eV": null, "below_conduction_band_eV": null}]}}, "DD-RSH-CAM": {"method": {"name": "DD-RSH-CAM supercell at one k-point, with the atoms relaxed from where r²SCAN+rVV10 left them after a search in PBEsol, and corrected for its size, with r²SCAN+rVV10's changes of energy in a larger supercell of 100 atoms at four k-points", "program": "Our DFT code, after the semilocal runs in VASP 6.6.1, with our own scripts for the search, the relaxations and the size correction", "known_error": "As it's run here, against 16 measured levels of s and p elements on a site (13 in Si or Ge), this method was 0.10 eV off on average, or 10% of the gap (42% at worst), and mostly too high, where guessing mid-gap is 31% off. That passed our mark. It gave no value for 2 more. For impurities of all sorts it missed our pass mark in Ge, since it lacked over a fifth of the levels and it often mistook the change from one guest to another: 30 levels were 23% of the gap off on average, and mostly too high. The tests of the method as it's run here weren't blind: the calculation, and our rules for which values count, were refined after results on those cases had been seen, though nothing was fitted to them."}, "values": {"host_band_gap_eV": 0.94, "stable_charges": null, "transition_levels": [{"charges": "0/-2", "above_valence_band_eV": null, "below_conduction_band_eV": null}]}}}, "agreement": "This defect has settled charges or levels only in r²SCAN+rVV10, so no other functional confirms them.", "formation_energy_from_the_elements_in_mid_gap": {"about": "The guest comes from its element at 0 K, and any atom that it replaces returns to its own, so no compound limits their chemical potentials. The Fermi level is in the middle of HSE06's gap, and each method has its own lowest charge there. The elements have r²SCAN's structures and magnetic orders in each method, but for weak moments and moves worth under 0.05 eV, and any change that r²SCAN found in a larger supercell is added in each. Unless it's noted otherwise, the r²SCAN and rev-vdW-DF2 values are VASP's, shifted by our DFT code's difference from it on single points in r²SCAN. The HSE06 value comes from the same code and supercells as its levels, with no dispersion forces. The rev-vdW-DF2 value comes from single points in VASP on r²SCAN's structures and spins, at each charge within 0.5 eV of the lowest in r²SCAN. HSE06's and rev-vdW-DF2's formation energies haven't been checked against measurements.", "r²SCAN+rVV10": {"program": "VASP, shifted towards our DFT code", "charge": 0, "energy_eV": -2.23}, "HSE06": {"no_value": "It isn't settled in this method."}, "rev-vdW-DF2": {"program": "VASP, shifted towards our DFT code", "charge": 0, "energy_eV": -1.86}, "agreement": {"on_the_sign": "they agree", "spread_eV": 0.37, "spread_as_percent_of_the_mean_size": 18}}, "explaining_quantities": {"about": "These are for the first supercell, and the charges that came out stable, except those whose energy is only an estimate. Each functional relaxes from the last one's structure, and stops once it's predicted to gain under 8 meV more (16 in r²SCAN, after its first step), so distances may be a few hundredths of an Å off its own minimum, or still the last one's. One k-point can split bonds that should be equal, by as much as 6% for a soft centre in a narrow gap, and so a splitting of that size doesn't show a real distortion. A guest's move off its site may be false too. Orbitals are Kohn–Sham ones at the supercell's one k-point, which misses the band edges, and count from that functional's own valence-band top with no correction for the cell's charge, so they aren't transition levels. The nearest atoms needn't all be bonded.", "host_band_edges_on_r²SCAN+rVV10's_structure_with_the_mean_potentials_aligned": {"r²SCAN+rVV10": {"valence_band_top_eV": 0.0, "conduction_band_bottom_eV": 0.74}, "HSE06": {"valence_band_top_eV": -0.15, "conduction_band_bottom_eV": 0.91}}, "host_static_permittivity_in_r²SCAN_principal_values": [13.2, 77.5, 100.7], "r²SCAN+rVV10": {"moments_and_shares": "within VASP's atomic spheres", "nearest_atoms_of_the_replaced_atom_Å": {"Se": [2.53, 2.61, 2.61, 2.76, 2.76, 2.83]}, "by_charge": {"0": {"nearest_atoms_Å": {"Se": [2.49, 2.56, 2.56, 2.59, 2.59, 2.6]}, "guest_off_its_site_Å": 0.06, "largest_move_of_a_host_atom_Å": 0.18, "the_cell's_moment_μB": 0, "highest_filled_orbital": {"eV": -0.13, "percent_on_the_guest": 0}, "lowest_empty_orbital": {"eV": 0.98, "percent_on_the_guest": 0}}, "-2": {"is_settled": false, "nearest_atoms_Å": {"Se": [2.5, 2.54, 2.55, 2.56, 2.59, 2.62]}, "guest_off_its_site_Å": 0.18, "largest_move_of_a_host_atom_Å": 0.66, "the_cell's_moment_μB": 0, "highest_filled_orbital": {"eV": 0.18, "percent_on_the_guest": 0}, "lowest_empty_orbital": {"eV": 0.97, "percent_on_the_guest": 0}}}}, "HSE06": {"moments_and_shares": "Hirshfeld's and Voronoi's, in our DFT code", "nearest_atoms_of_the_replaced_atom_Å": {"Se": [2.51, 2.6, 2.6, 2.76, 2.76, 2.83]}, "by_charge": {"0": {"is_settled": false, "nearest_atoms_Å": {"Se": [2.5, 2.56, 2.56, 2.57, 2.6, 2.6]}, "guest_off_its_site_Å": 0.1, "largest_move_of_a_host_atom_Å": 0.19, "the_cell's_moment_μB": 0, "highest_filled_orbital": {"eV": -0.16, "percent_on_the_guest": 0}, "lowest_empty_orbital": {"eV": 1.33, "percent_on_the_guest": 0}}, "-2": {"is_settled": false, "nearest_atoms_Å": {"Se": [2.49, 2.54, 2.54, 2.55, 2.58, 2.61]}, "guest_off_its_site_Å": 0.21, "largest_move_of_a_host_atom_Å": 0.69, "the_cell's_moment_μB": 0, "highest_filled_orbital": {"eV": 0.08, "percent_on_the_guest": 1}, "lowest_empty_orbital": {"eV": 1.33, "percent_on_the_guest": 0}}}}, "DD-RSH-CAM": {"moments_and_shares": "Hirshfeld's and Voronoi's, in our DFT code", "nearest_atoms_of_the_replaced_atom_Å": {"Se": [2.52, 2.6, 2.6, 2.76, 2.76, 2.82]}, "by_charge": {"0": {"is_settled": false, "nearest_atoms_Å": {"Se": [2.5, 2.56, 2.56, 2.57, 2.6, 2.6]}, "guest_off_its_site_Å": 0.1, "largest_move_of_a_host_atom_Å": 0.19, "the_cell's_moment_μB": 0, "highest_filled_orbital": {"eV": -0.15, "percent_on_the_guest": 0}, "lowest_empty_orbital": {"eV": 1.25, "percent_on_the_guest": 0}}, "-2": {"is_settled": false, "nearest_atoms_Å": {"Se": [2.5, 2.54, 2.55, 2.56, 2.58, 2.62]}, "guest_off_its_site_Å": 0.2, "largest_move_of_a_host_atom_Å": 0.67, "the_cell's_moment_μB": 0, "highest_filled_orbital": {"eV": 0.11, "percent_on_the_guest": 1}, "lowest_empty_orbital": {"eV": 1.25, "percent_on_the_guest": 1}}}}}, "structure": {"host": {"relaxed_in": "r²SCAN+rVV10", "relaxed_by": "our DFT code", "cell": {"a": 13.681, "b": 3.733, "c": 9.505, "beta": 94.74}, "sites": [["As", "4i", 0.1153, 0, 0.4327], ["As", "4i", 0.2954, 0, 0.8623], ["Se", "4i", 0.131, 0, 0.966], ["Se", "4i", 0.2728, 0, 0.3345], ["Se", "4i", 0.4666, 0, 0.7111]], "starting_structure": "a measured one from the Crystallography Open Database"}, "defect_in_r²SCAN+rVV10": {"supercell_vectors_Å": [[-0.808, 0.0, 9.471], [6.841, -9.333, 0.016], [6.841, 9.333, 0.016]], "the_16_nearest_atoms_from_the_guest_by_charge_Å": {"0": [["Se", -2.26, 0.0, 1.05], ["Se", 0.89, -1.8, 1.59], ["Se", 0.89, 1.8, 1.59], ["Se", -0.73, 1.79, -1.73], ["Se", -0.73, -1.79, -1.73], ["Se", 2.27, 0.0, -1.28], ["As", -1.42, -1.84, 2.63], ["As", -1.42, 1.84, 2.63], ["As", 1.45, 1.88, -2.74], ["As", 1.45, -1.88, -2.74], ["As", 0.03, 3.73, 0.07], ["As", 0.03, -3.73, 0.08], ["Se", -2.31, 3.71, 1.05], ["Se", -2.31, -3.71, 1.05], ["As", -2.16, 0.0, -4.07], ["Se", -0.7, 0.0, 4.6]], "-2, not settled": [["Se", -0.99, 1.76, -1.48], ["Se", -2.24, -0.03, 1.18], ["Se", 0.88, 1.78, 1.61], ["Se", 0.87, -1.81, 1.59], ["Se", 2.26, -0.01, -1.26], ["Se", -0.77, -1.83, -1.71], ["As", -0.09, 3.54, -0.02], ["As", -1.43, -1.89, 2.63], ["As", -1.38, 1.81, 2.76], ["As", 1.42, -1.94, -2.7], ["As", 1.65, 1.85, -2.87], ["As", -0.05, -3.81, 0.19], ["As", -1.98, 0.0, -3.91], ["Se", -2.34, -3.65, 1.1], ["Se", -2.33, 3.69, 1.23], ["Se", 2.39, 3.7, -1.34]]}}}, "notes": {"on all the methods": ["Charges from 0 to −2 were calculated, in a supercell of 50 atoms whose images lie 9.5 Å apart. There, at one mean-value k-point, away from Γ, VASP relaxed 49 defect structures with PBEsol, and then, with r²SCAN+rVV10, the best at each charge that the defect held. A relaxation stops, often at its first step in the second functional, once it is predicted to gain under 4 meV more in the first or 8 meV in the second (16 after its first step), and that gain is counted. One that runs out of steps may have up to 50 meV left. The size correction (after Kumagai and Oba) uses a static permittivity of 13 to 101 by axis. Of the structures in PBEsol, 16 began from random distortions on the reported site, at charges of 0 and −2, and six of these came to no usable end. Where PBEsol left other forms near the best there, the lowest few were relaxed in r²SCAN+rVV10 too. That stage, with its finds carried to nearby charges, lowered the first supercell's own state by 0.66 eV at −2. Each of two sites of As had its own search through the charges. The numbers here are for the site As2, on which the defect costs least in r²SCAN+rVV10, to within 0.05 eV, at a charge of 0.", "No run was made at a positive charge, since the search stops where PBEsol shows no level of the defect's own for more holes, so such a state isn't ruled out. No sure result came of the search for a distortion that traps a hole at a charge of −2, so a lower state at a charge of −1 may have been missed.", "The levels on the other site are only for information, and are from r²SCAN+rVV10's energies in the first supercell, counted from HSE06's valence-band top. On As1 it costs 0.72 eV more in mid-gap, and has (0/−2) at 0.64 eV.", "Only the nearest neighbours are listed, so longer bonds may be left out.", "An element's sites are numbered in the order in which the structure lists them.", "Every value leaves out spin–orbit coupling, which in r²SCAN+rVV10 hardly changes the host's gap.", "The host was relaxed with its symmetry kept. On a coarser k-mesh that both codes took, VASP's gap with the supercell's PAW files differs from our DFT code's in HSE06 by −0.013 eV (−1.2%), and in DD-RSH-CAM by +0.009 eV (+0.9%).", "DD-RSH-CAM's share of exact exchange comes from the electronic permittivity in r²SCAN, and wasn't made self-consistent. Fitted to the screening in the random-phase approximation on r²SCAN's bands, its inverse range is 1.22 Å⁻¹.", "The search can still miss a lower structure. In 91 settled defects of a random sample, twelve further random starting structures at each charge that they held lowered the least energy at some Fermi level by over 0.1 eV in 11, in r²SCAN's first supercell. The median of those falls was 0.4 eV (17% of the gap), and the largest 1.9 eV. Counting unstable charges too, 27 of 424 states fell by over 0.1 eV. This record's values include no such further random structures.", "To scale any error here, 0.1 eV is 9.4% of this crystal's gap in HSE06. The tests and other runs of ours that the methods' notes cite mostly used earlier builds of the programs."], "on r²SCAN+rVV10": ["Aligned by the mean electrostatic potential, HSE06's valence-band top lies 0.15 eV below r²SCAN+rVV10's, and its conduction-band bottom 0.17 eV above r²SCAN+rVV10's, whose gap is 0.74 eV with the supercell's settings. Unless it is said below, a deep level stays put while those edges move, so its depth changes by that edge's shift.", "With r²SCAN+rVV10, VASP also relaxed the states that are stable or nearly so in a larger supercell, of 100 atoms whose images lie 13.7 Å apart, and corrected them likewise. That changed their energies by +0.09 eV at 0 and +0.12 eV at −2. In that cell they and the perfect crystal were last relaxed with four k-points in place of one, which by itself changed their energies by up to 0.06 eV. The results include those changes, while the structures are the first cell's. Any other charge takes the change of the nearest one that was repeated. Counting from the valence-band top, the first cell alone gave (0/−2) unsettled at 0.90 eV.", "At a charge of −2, it has 6 Se at 2.50 to 2.62 Å, where As had 6 Se at 2.53 to 2.85 Å. At a charge of 0, it has 6 Se at 2.49 to 2.60 Å, where As had 6 Se at 2.53 to 2.85 Å.", "These further numbers aren't settled. With a calculated band mass of 0.57 free-electron masses, a hydrogen-like model would bind the hole at a charge of −1 by roughly 0.014 eV.", "At a charge of −2, but for the move of the conduction-band bottom to HSE06's, electrons are bound hardly more deeply than in the perfect crystal, if at all, and may lie on the host. So that charge isn't counted. Whether a charge more negative than 0 is stable isn't known, since that turns on an energy that this method can't give.", "These numbers aren't settled, and are only for information. With the Fermi level at the valence-band top, the formation energy came out at 1.77 eV at a charge of −2. Counted from the valence-band top, the runs put the level (0/−2) at 0.91 eV.", "When neutral it costs about nothing, so it mixes freely with the host.", "The chemical potentials rest on energies at 0 K in r²SCAN+rVV10, by our DFT code, of the elements, the host and any competing phases, each relaxed within its symmetry and searched for lower magnetic states in small cells. Those phases were picked from lists of known and predicted crystals by earlier calculations and learned potentials' estimates, so one may have been missed. Unmeasured cells that seem to be only the host with a little of the guest weren't counted.", "The formation energy depends only on the difference between the two chemical potentials, and other pairs may give the same."], "on HSE06": ["Our DFT code then relaxed the perfect cell and two of the defect's structures in HSE06, on the same lattice but without dispersion forces. The perfect cell's atoms moved by up to 0.03 Å, which gained 0.09 eV, and the defect's structures were given the same moves beforehand. The valence-band top and the gap of 1.02 eV are HSE06's by our DFT code for the crystal's own cell, whose atoms were relaxed likewise, but on a k-mesh and with its symmetry kept. That narrowed the gap by 0.04 eV.", "The study in r²SCAN has these doubts. At a charge of −2, but for the move of the conduction-band bottom to HSE06's, electrons are bound hardly more deeply than in the perfect crystal, if at all, and may lie on the host. So that charge isn't counted. Whether a charge more negative than 0 is stable isn't known, since that turns on an energy that this method can't give. The hybrid started only from its structures, so a level beside a charge of −2 isn't settled here either.", "At each structure's end our DFT code searched for a lower electronic state, with the net spin free. The atoms were held in that search, so it can miss a state that is lower only once they have moved. For the states that count it found none more than 0.03 eV lower.", "With r²SCAN+rVV10, VASP also relaxed the states that are stable or nearly so in a larger supercell, of 100 atoms whose images lie 13.7 Å apart, and corrected them likewise. That changed their energies by +0.09 eV at 0 and +0.12 eV at −2. In that cell they and the perfect crystal were last relaxed with four k-points in place of one, which by itself changed their energies by up to 0.06 eV. HSE06 wasn't run in that cell, and its energies at those charges are given the same changes. Any other charge takes the change of the nearest one that was repeated.", "As the Fermi level rises through the gap, the defect's charge seems to go from 0 to −2. (0/−2) isn't settled: at a charge of −1, no sure result came of the search for a distortion that traps its hole. Whatever that state's energy, the charges 0 and −2 cross 0.92 eV above the valence-band top and 0.10 eV below the conduction-band bottom. The charge of 0 may not be stable at all, since the state at a charge of −1 may lie lower. No positive state was found to be stable in the gap.", "Counting from the valence-band top, the study from r²SCAN+rVV10's energies, in HSE06's gap of 1.06 eV on r²SCAN's structure, has (0/−2) unsettled at 0.91 eV. Not all of that study's levels are settled.", "At a charge of −2, it has 6 Se at 2.49 to 2.61 Å, where As had 6 Se at 2.51 to 2.85 Å. At a charge of 0, it has 6 Se at 2.50 to 2.60 Å, where As had 6 Se at 2.51 to 2.85 Å.", "The defect's own relaxation in HSE06 gained 0.03 eV at 0 and 0.05 eV at −2."], "on DD-RSH-CAM": ["Our DFT code then relaxed the perfect cell and two of the defect's structures in DD-RSH-CAM, on the same lattice but without dispersion forces. The perfect cell's atoms moved by up to 0.02 Å, which gained 0.05 eV, and the defect's structures were given the same moves beforehand. The valence-band top and the gap of 0.94 eV are DD-RSH-CAM's by our DFT code for the crystal's own cell, whose atoms were relaxed likewise, but on a k-mesh and with its symmetry kept. That narrowed the gap by 0.02 eV. DD-RSH-CAM's share of exact exchange falls from 100% at short range to 6% at long range, which is the inverse of the crystal's electronic permittivity, and is half way between at 0.4 Å.", "The study in r²SCAN has these doubts. At a charge of −2, but for the move of the conduction-band bottom to HSE06's, electrons are bound hardly more deeply than in the perfect crystal, if at all, and may lie on the host. So that charge isn't counted. Whether a charge more negative than 0 is stable isn't known, since that turns on an energy that this method can't give. The hybrid started only from its structures, so a level beside a charge of −2 isn't settled here either.", "At each structure's end our DFT code searched for a lower electronic state, with the net spin free. The atoms were held in that search, so it can miss a state that is lower only once they have moved. For the states that count it found none more than 0.03 eV lower.", "With r²SCAN+rVV10, VASP also relaxed the states that are stable or nearly so in a larger supercell, of 100 atoms whose images lie 13.7 Å apart, and corrected them likewise. That changed their energies by +0.09 eV at 0 and +0.12 eV at −2. In that cell they and the perfect crystal were last relaxed with four k-points in place of one, which by itself changed their energies by up to 0.06 eV. DD-RSH-CAM wasn't run in that cell, and its energies at those charges are given the same changes. Any other charge takes the change of the nearest one that was repeated.", "As the Fermi level rises through the gap, the defect's charge seems to go from 0 to −2. (0/−2) isn't settled: at a charge of −1, no sure result came of the search for a distortion that traps its hole. Whatever that state's energy, the charges 0 and −2 cross 0.89 eV above the valence-band top and 0.05 eV below the conduction-band bottom. The charge of 0 may not be stable at all, since the state at a charge of −1 may lie lower. No positive state was found to be stable in the gap.", "Counting from the valence-band top, the study from r²SCAN+rVV10's energies, in HSE06's gap of 1.1 eV, has (0/−2) unsettled at 0.91 eV. Not all of that study's levels are settled.", "At a charge of −2, it has 6 Se at 2.50 to 2.62 Å, where As had 6 Se at 2.52 to 2.84 Å. At a charge of 0, it has 6 Se at 2.50 to 2.60 Å, where As had 6 Se at 2.52 to 2.84 Å.", "The defect's own relaxation in DD-RSH-CAM gained 0.03 eV at 0 and 0.03 eV at −2."]}, "run_times": ["HSE06 single point, with a search for lower states, in our DFT code (50 atoms): 214 s on 8 vCPUs (AMD EPYC).", "HSE06 relaxation, with a search for lower states, in our DFT code, 3 runs (50 atoms): 167 to 398 s each on 8 vCPUs (AMD EPYC).", "HSE06 band edges of the host in our DFT code (10 atoms): 22 s on 16 vCPUs (AMD EPYC).", "HSE06 relaxation of the host's own cell in our DFT code (10 atoms): 69 s on 8 vCPUs (AMD EPYC).", "HSE06 band edges of the host in our DFT code (10 atoms): 39 s on 8 vCPUs (AMD EPYC).", "DD-RSH-CAM single point, with a search for lower states, in our DFT code (50 atoms): 234 s on 8 vCPUs (AMD EPYC).", "DD-RSH-CAM relaxation, with a search for lower states, in our DFT code, 3 runs (50 atoms): 208 to 876 s each on 8 vCPUs (AMD EPYC, Intel Xeon).", "DD-RSH-CAM band edges of the host in our DFT code (10 atoms): 30 s on 16 vCPUs (AMD EPYC).", "DD-RSH-CAM relaxation of the host's own cell in our DFT code (10 atoms): 66 s on 8 vCPUs (AMD EPYC).", "DD-RSH-CAM band edges of the host in our DFT code (10 atoms): 181 s on 8 vCPUs (Intel Xeon).", "HSE06 single point of a reference in our DFT code, 2 runs (1 to 2 atoms): 11 to 28 s each on 8 vCPUs (AMD EPYC).", "r²SCAN+rVV10 single point, with a search for lower states, in our DFT code, 3 runs (50 atoms): 80 to 146 s each on 8 vCPUs (Intel Xeon).", "r²SCAN+rVV10 single point of a reference in our DFT code, 2 runs (1 to 2 atoms): 2 to 7 s each on 8 vCPUs (AMD EPYC, Intel Xeon)."]}